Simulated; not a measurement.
{"formula": "PtGe2", "space_group": "Pnnm", "property": "electron–phonon coupling and superconductivity", "method": {"name": "Harmonic phonons and their coupling to the electrons by linear response in r²SCAN, without spin–orbit coupling, and then the isotropic Eliashberg equations, with an assumed μ* of 0.13, the conventional value (arXiv:cond-mat/9604124), which we take at the phonons' root mean square energy", "program": "dft", "known_error": "In our tests on 39 superconductors it gave 0.3 to 5.5 times the measured transition temperature, and typically 1.3 times, on 20 its λ was typically 1.5 times the value inferred from experiment, and a few metals that hardly superconduct, or don't, got transitions of up to 12 K."}, "notes": ["The mesh of phonons stands for a supercell 12 Å wide. The electrons' smearing of 0.4 eV, with which the phonons were calculated, can hide a weak charge-density wave. For the sums over the Fermi surface, the phonons and their coupling were interpolated onto a much denser mesh.", "Spin–orbit coupling is left out, which may matter with Pt.", "Our own script gets the gap at 0 K, which is Δ and not 2Δ, from the isotropic transition by Mitrović's fit, the coherence length from that gap, and the penetration depth from λ and the plasma energy, as means over directions for a crystal without defects."], "caution": "Some of these results are doubtful; see the notes after them.", "values": {"electron_phonon_coupling_lambda": 0.45, "lambda_by_the_element_that_moves": {"Pt": 0.2, "Ge": 0.25}, "three_lowest_branches_share_of_lambda_percent": 41, "most_strongly_coupled_share_of_the_zone_that_gives_half_of_lambda_percent": 38, "superconducting_temperature_K": 0.52, "superconducting_temperature_at_other_mu_star_K": {"0.10": 1.0, "0.16": 0.23}, "superconducting_temperature_anisotropic_K": 0.58, "superconducting_temperature_by_mcmillans_formula_K": 0.63, "superconducting_temperature_by_allen_and_dynes_formula_K": 0.64, "superconducting_gap_meV": 0.079, "london_penetration_depth_nm": 55, "coherence_length_nm": 1100, "sommerfeld_coefficient_with_phonon_enhancement_mJ_per_K2_per_mol_of_formula_units": 3.4, "states_of_both_spins_at_fermi_level_per_eV_per_atom": 0.33, "plasma_energy_eV": 4.3, "root_mean_square_fermi_speed_1e6_m_per_s": 0.62, "coupling_weighted_logarithmic_mean_phonon_energy_meV": 13, "coupling_weighted_root_mean_square_phonon_energy_meV": 17, "lambda_times_mean_square_phonon_energy_meV2": 130, "phonon_energy_below_which_half_of_lambda_lies_meV": 13, "highest_phonon_energy_meV": 31}, "structure": {"cell": {"a": 5.763, "b": 6.227, "c": 2.962}, "sites": [["Pt", "2a", 0, 0, 0], ["Ge", "4g", 0.168, 0.3732, 0]], "relaxed_in": "r²SCAN", "starting_structure": "a measured one from the Crystallography Open Database"}, "ground_state": {"method": "r²SCAN", "program": "dft", "energy_above_hull_meV_per_atom": 16, "magnetic_order": "none"}, "notes_on_the_results": {"notes": ["The anisotropic transition temperature is from equations that let the gap vary over the Fermi surface, and follow the density of states away from the Fermi level. At a quarter of that temperature, the middle 90% of the states at the Fermi level have gaps of 0.067 to 0.107 meV, a spread of 47% of their mean. With a transition under 1 K, that spread is unsure, and isn't among the values.", "With an eighth of the points on the mesh for the Fermi surface, λ comes out 7% lower, and the transition 0.2 K lower. That is usually mostly the coarser mesh's own error, and no error bar. The full mesh's density of states is within 3% of the converged one. The phonons' own mesh wasn't refined. At q = (0, 0, 0.5), q = (0, 0.5, 0), q = (0.5, 0, 0) and q = (0.5, 0.5, 0.5) in the reciprocal axes of the cell that is given, where a distortion would double the primitive cell, the phonons are merely interpolated, so an instability there could be missed.", "The remaining notes are on the crystal's structure and ground state.", "Learned potentials relaxed some other structures of this formula and put them higher, and DFT didn't calculate them, so one may still be lower."]}, "run_times": {"this_property": ["r²SCAN single point, 2 runs (6 atoms): 5 s (90 k-points) and 24 s (882 k-points) on 4 vCPUs.", "r²SCAN relaxation (6 atoms, 360 k-points, 4 steps): 19 s on 4 vCPUs (Intel Xeon).", "r²SCAN DFPT electron–phonon coupling with its ground state, Boltzmann resistivity and Eliashberg equations (6 atoms, 324 k-points, 12-point q-mesh, 6,144-point fine k- and q-mesh): 25 min on 60 vCPUs (Intel Xeon).", "Together these used 25 vCPU-hours."]}}